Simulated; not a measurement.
{"formula": "CaAcAgTe3", "space_group": "P2_1/m", "property": "point defect", "of": {"defect": "Mn on Ca's site"}, "method": {"name": "r²SCAN+rVV10 supercell at one k-point, searched from several starting structures in PBEsol, corrected for its size, and set against HSE06's band edges", "program": "VASP 6.6.1, with our DFT code for the band edges and the permittivity, and pydefect 0.10.1 for the correction", "known_error": "Twenty-nine levels of Ti to Cu, nearly all in tetrahedral semiconductors, were 0.2 eV from measured ones on average, but both in gaps of over 3.5 eV were 0.8 too high; formation energies were 0.5 eV off for Schottky and Frenkel pairs, nearly all in halides, and a like calculation of neutral oxygen vacancies was 0.8 eV off."}, "notes": ["Charges from +3 to −1 were calculated, in a supercell of 48 atoms whose images lie 11.8 Å apart. There, at one mean-value k-point, away from Γ, VASP relaxed 28 defect structures with PBEsol, and then, with r²SCAN+rVV10, the best at each charge that the defect held. A relaxation stops, often at its first step in the second functional, once it is predicted to gain under 4 meV more in the first or 8 meV in the second, and that gain is counted. One that runs out of steps may have up to 50 meV left. The size correction (after Kumagai and Oba) uses a static permittivity of 12.0 to 15.8 by axis.", "The remaining notes are on the crystal's structure and ground state.", "r²SCAN+rVV10 puts Cu's and Ag's filled d levels too high, so such a compound's gap is typically 0.6 to 1.1 eV too narrow, and can close.", "With spin–orbit coupling a gap in r²SCAN+rVV10 is usually too narrow, so it needn't be nearer the real one than the gap without."], "caution": "Some of these results are doubtful; see the notes after them.", "values": {"host_band_gap_eV": 1.48, "stable_charges": [0], "further_charges_may_be_stable": true, "transition_levels": [], "formation_energy_with_fermi_level_at_valence_band_top_eV": {"+1": 0.56, "0": 0.36}, "formation_energy_with_fermi_level_in_mid_gap_eV": 0.36, "growth_for_these_energies": {"favours_the_defect": "most", "chemical_potentials_from_elements_at_0_K_eV": {"Mn": -0.62, "Ca": -3.34}, "in_equilibrium_with": ["the phases into which the crystal would decompose, in its place", "solid CaTe from the Materials Project", "solid MnTe from our own calculations"]}, "unpaired_electrons": {"0": 5}}, "structure": {"cell": {"a": 9.079, "b": 4.47, "c": 9.881, "beta": 103.24}, "sites": [["Ag", "2e", 0.0786, 0.25, 0.0779], ["Ca", "2e", 0.6677, 0.25, 0.6609], ["Ac", "2e", 0.1873, 0.25, 0.7414], ["Te", "2e", 0.093, 0.25, 0.3696], ["Te", "2e", 0.5739, 0.25, 0.3353], ["Te", "2e", 0.7505, 0.25, 0.9899]], "relaxed_in": "r²SCAN+rVV10", "starting_structure": "a calculated one from the Alexandria database"}, "ground_state": {"method": "r²SCAN+rVV10", "program": "our DFT code", "energy_above_hull_meV_per_atom": 21, "magnetic_order": "none"}, "notes_on_the_results": {"notes": ["Aligned by the mean electrostatic potential, HSE06's valence-band top lies 0.26 eV below r²SCAN+rVV10's, and its conduction-band bottom 0.08 eV above r²SCAN+rVV10's, whose gap is 1.13 eV with the supercell's settings. These values leave out spin–orbit coupling, which narrows the ground state's gap by 0.21 eV. Unless it is said below, a deep level stays put while those edges move, so its depth changes by that edge's shift.", "The defect is neutral at every Fermi level, with no level in the gap. No positive state was found to be stable in the gap (though the crossing (+1/0) lies only 0.20 eV inside the valence band).", "At a charge of 0, with five unpaired electrons and 97% of the atoms' spin on one Mn, it has 6 Te at 2.88 to 3.23 Å and 2 Ag at 3.87 Å, where Ca had 6 Te at 3.13 to 3.18 Å and 2 Ag at 3.77 Å.", "These energies put the crystal 21 meV per atom above its competing phases of other formulas, which is within the functional's error, so it is taken as level with them, which narrows the chemical potentials' range or fixes them.", "Where Mn has a partly filled d or f shell, its levels are less sure, since r²SCAN misplaces such a shell. At a charge of +1 the defect misses being stable only because an empty level with a wide orbital is taken to move with the valence-band top. If that level is really the defect's own, the defect may turn positive in the gap after all.", "With the Fermi level at the valence-band top, the formation energy is 3.87 eV at a charge of +3. By these runs that charge is never stable, and in a larger cell the defect may not keep it.", "Elemental Mn is taken as antiferromagnetic, body-centred cubic δ-Mn. That came out below α-Mn, the real form at room temperature, in the collinear magnetic orders that we calculated.", "At a charge of +1, where it isn't stable, the last carriers may be the band's own, which only so small a cell holds near the defect. Only the nearest neighbours are listed, so longer bonds may be left out."]}, "run_times": {"this_property": ["Our DFT code, r²SCAN single point, 2 runs (12 atoms): 26 s (30 k-points) and 66 s (100 k-points) on 4 vCPUs (Intel Xeon).", "Our DFT code, r²SCAN single point with band energies (12 atoms, 30 k-points, bands at 68 k-points): 12 s on 16 vCPUs (AMD EPYC).", "Our DFT code, r²SCAN single point with band energies, 3 runs (12 atoms): from 30 s (30 k-points, bands at 20 k-points) to 34 s (48 k-points, bands at 4 k-points) on 4 vCPUs (Intel Xeon), summing to 98 s.", "Our DFT code, HSE06 single point with band energies (12 atoms, 30 k-points, bands at 3 k-points): 2.8 min on 32 vCPUs (Intel Xeon).", "Our DFT code, r²SCAN DFPT Γ-point phonons, permittivity and Born charges with their ground state (12 atoms, 72 k-points, 192-point k-mesh for the field's response in a reduced basis): 14 min on 16 vCPUs (AMD EPYC).", "pydefect, finite-size charge corrections, 31 runs: 1 to 4 s each on 4 vCPUs, summing to 86 s.", "Its runs, timed or not, include those on the perfect crystal, and any on an element, but not those behind its hull of competing phases."]}}